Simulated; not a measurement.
{"material": "amorphous C₅₃Si₄₇ at 2.406 g/cm³", "nominal_atomic_percent": {"C": 53.0, "Si": 47.0}, "how_its_cells_were_made": "Learned potentials (NEPs) cooled 6 melts of about 100 atoms (starting temperature 3300 to 3900 K) at 7.1 to 34 K/ps, at the stated density. Of several coolings of each, the amorphous one of lowest energy was annealed by the learned potential PET-MAD. The amorphous ones were 6 from the NEP fitted to PBEsol. VASP, in r²SCAN+rVV10 without spin, then relaxed each glass's atoms at 0 K. Springs hindered gas molecules from forming while it was hot. The density is an input. So fast a quench leaves far more dangling bonds than a real film has, and the composition may really crystallise or unmix.", "cell": "Number 3 of 6. One cell's values scatter about the glass's.", "atoms_in_the_cell": {"C": 53, "Si": 47}, "structure": {"method": "A learned potential's quench, last relaxed in r²SCAN+rVV10 by our DFT code.", "cubic_cell_side_angstrom": 11.053, "positions_angstrom": {"C": [[2.72, 2.5, 5.92], [3.15, 7.73, 1.45], [0.06, 9.71, 5.89], [6.79, 4.73, 8.32], [4.15, 4.06, 3.62], [6.17, 0.25, 7.0], [9.19, 10.99, 7.69], [0.8, 9.39, 8.99], [10.41, 5.46, 1.57], [5.13, 7.98, 6.74], [8.0, 0.92, 4.93], [10.24, 10.68, 3.03], [4.98, 9.09, 3.92], [9.5, 6.55, 6.28], [9.16, 7.03, 9.76], [1.05, 0.29, 0.53], [2.38, 8.55, 0.66], [3.34, 1.54, 8.7], [10.87, 7.77, 3.9], [8.6, 3.44, 6.67], [6.63, 6.01, 5.34], [3.2, 0.64, 9.81], [0.13, 2.62, 2.38], [6.36, 4.1, 9.64], [10.8, 1.85, 5.32], [9.97, 5.99, 7.44], [1.2, 6.28, 9.86], [3.65, 2.94, 8.84], [2.24, 9.84, 3.42], [10.92, 8.51, 0.87], [5.64, 1.25, 10.76], [4.66, 0.77, 4.15], [9.12, 8.2, 9.34], [7.1, 10.93, 2.2], [3.06, 2.89, 0.87], [1.18, 4.19, 7.43], [0.86, 1.09, 8.04], [6.61, 1.53, 7.96], [2.38, 5.54, 10.54], [5.75, 2.97, 5.57], [3.06, 10.26, 6.62], [4.19, 5.24, 6.56], [9.5, 10.83, 10.66], [1.0, 4.8, 4.32], [7.99, 9.14, 5.1], [9.24, 5.65, 10.12], [9.07, 4.12, 4.06], [4.12, 10.74, 1.22], [9.31, 3.05, 8.12], [2.91, 6.88, 4.31], [8.55, 0.74, 10.48], [0.66, 3.3, 10.32], [1.65, 7.2, 6.73]], "Si": [[2.67, 5.2, 3.49], [8.32, 10.65, 3.61], [0.21, 2.89, 8.48], [8.43, 5.2, 5.4], [6.8, 3.19, 7.05], [10.73, 0.41, 6.67], [1.09, 6.67, 4.88], [10.62, 4.26, 3.09], [8.59, 5.37, 0.83], [3.11, 3.86, 7.24], [11.04, 5.11, 10.76], [0.47, 9.56, 4.01], [4.34, 4.07, 1.73], [9.04, 2.58, 5.1], [3.47, 6.91, 6.14], [10.55, 10.32, 1.12], [6.16, 1.19, 5.26], [3.42, 8.26, 3.23], [10.86, 1.33, 3.52], [4.83, 9.83, 7.42], [5.82, 6.08, 7.15], [1.02, 2.22, 0.86], [2.57, 3.73, 10.3], [1.01, 8.11, 10.45], [3.92, 1.35, 0.42], [8.78, 4.81, 8.45], [7.18, 0.84, 0.69], [2.54, 1.02, 7.09], [10.63, 7.28, 2.1], [6.25, 8.09, 5.11], [4.09, 2.48, 4.67], [1.4, 0.02, 9.64], [3.62, 10.34, 4.7], [1.03, 3.37, 5.64], [9.71, 8.24, 5.41], [0.77, 6.01, 7.94], [6.58, 4.19, 0.42], [7.9, 10.66, 6.35], [4.72, 10.57, 10.27], [5.64, 2.41, 9.34], [5.34, 10.65, 2.71], [3.1, 5.95, 1.09], [5.29, 4.69, 5.02], [9.91, 9.82, 9.05], [8.4, 1.38, 8.66], [1.41, 9.08, 7.08], [2.36, 10.23, 1.51]]}}, "density": {"method": "It's an input.", "g_per_cm3": 2.41}, "pressure": {"method": "The static pressure at that density, in r²SCAN+rVV10 by our DFT code.", "known_error": "It was within 1.5 GPa of VASP's in 19 films. It depends on the quench, and isn't a prediction of a deposited film's stress.", "caution": "Some of these results are doubtful; see the notes after them.", "gpa": -10.4, "notes_on_the_results": {"caution": ["At this density the quenched network is strongly stretched, so the values below aren't those of a film that is free of stress."]}}, "thermal_conductivity": {"method": "Calculated by the harmonic theory of Allen and Feldman, in r²SCAN+rVV10 without spin, by our plane-wave PAW DFT code. That relaxed the cell's atoms again at its volume, to 0.003 eV/Å, and found its force constants by perturbation theory, at 500 eV and the k-point (¼, ¼, ¼). They were interpolated to 4×4×4 wavevectors. The long-ranged forces of the Born charges are left out in this cell, where the filled and empty levels at that k-point, which may be a defect's, lie within 0.5 eV, and the levels there are smeared by 0.05 eV. A mode's diffusivity sums its couplings to the others by the heat flux, and we gave that sum's delta function a Gaussian's standard deviation of 1.7 meV, which is four spacings of the lower half of the modes. The modes have Bose–Einstein statistics, and the structure is frozen at every temperature. Anharmonicity, the long free paths of sound waves, any electrons' heat and a film's interfaces are left out.", "known_error": "It failed its check, and can read far too low. For 17 films of silicon nitride, silicon and carbon at room temperature, it gave a median 0.7 of the measured value, and 0.4 to 1.0 for eight in ten. It told them apart no better than one constant does. Hydrogenated silicon came out at a third of the measured value, and a bulk diamond-like carbon at under a tenth. Three carbon films read 0.8 to 1.5 at room temperature, and 0.4 to 0.9 at 100 K.", "cautions": ["Some of these results are doubtful; see the notes after them."], "at_300_k_w_per_m_k": 1.11, "along_x_y_and_z_at_300_k_w_per_m_k": [0.996, 1.21, 1.12], "by_temperature_w_per_m_k": {"100 K": 0.452, "150 K": 0.714, "200 K": 0.899, "250 K": 1.02, "300 K": 1.11, "400 K": 1.21, "500 K": 1.27, "600 K": 1.31}, "notes_on_the_results": {"cautions": ["In this cell, halving or doubling the Gaussian changes the value at 100 K by 20%."]}}, "notes_on_the_results": {"remarks": ["The cells that count have small voids, as 2% of their volume lies over 2.5 Å from any atom."]}, "run_times": ["r²SCAN+rVV10 relaxation, perturbation theory and Allen–Feldman sums in our DFT code (100 atoms): 501 s on 16 vCPUs (AMD EPYC)."]}